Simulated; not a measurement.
{"formula": "ErBO3", "space_group": "C2/c", "property": "effective masses", "method": {"name": "r²SCAN without spin–orbit coupling or phonons, as the bare bands' conductivity masses, averaged over each edge's carriers at 300 K", "program": "Our DFT code and BoltzTraP2 26.3.1"}, "notes": ["A carrier's mass is the harmonic mean over directions.", "The distance to the next band is the least at one k-point, among the states within 0.1 eV of the edge.", "Real 4f levels, which are left out, can lie within the gap, and then take the place of a band edge.", "Coordinates of k are in the reciprocal axes of the conventional cell.", "The remaining notes are on the crystal's structure and ground state.", "Er is calculated as trivalent, with its 4f electrons held in the core, so their moment and levels are left out. Its PAW file is pslibrary's, regenerated with an added f projector that was set by agreement with VASP.", "The gap in r²SCAN is usually too narrow, but the 4f levels that are left out, above all Pr's and Tb's, can really lie inside a wide gap, and make the real one narrower still."], "caution": "Some of these results are doubtful; see the notes after them.", "structure": {"cell": {"a": 11.207, "b": 6.481, "c": 9.479, "beta": 112.79}, "sites": [["Er", "4c", 0.25, 0.25, 0], ["Er", "8f", 0.0855, 0.2442, 0.4994], ["B", "4e", 0, 0.8254, 0.25], ["B", "8f", 0.1205, 0.4617, 0.2467], ["O", "4e", 0, 0.3638, 0.25], ["O", "8f", 0.0487, 0.0651, 0.8929], ["O", "8f", 0.1091, 0.3078, 0.7481], ["O", "8f", 0.1256, 0.4078, 0.1011], ["O", "8f", 0.2235, 0.4066, 0.3892]], "relaxed_in": "r²SCAN", "starting_structure": "a measured one from the Crystallography Open Database"}, "values": {"electron_mass_mₑ": 1.5, "electron_masses_by_direction_mₑ": {"at 16° from the normal to the ab plane": 1.2, "at 16° from a": 1.4, "along b": 2.4}, "electron_density_of_states_mass_mₑ": 2.1, "effective_density_of_conduction_states_at_300_K_per_cm3": 7.7e+19, "conduction_bottom_at": "zone-boundary point k = (1, 0, 0)", "distance_to_the_next_conduction_band_eV": 0.16, "hole_mass_mₑ": 3.4, "hole_masses_by_direction_mₑ": {"normal to the ab plane": 1.4, "along b": 7.8, "along a": 16}, "hole_density_of_states_mass_mₑ": 7.9, "effective_density_of_valence_states_at_300_K_per_cm3": 5.6e+20, "valence_top_at": "near k = (0.38, 0, 0.16)", "distance_to_the_next_valence_band_eV": 0.0}, "ground_state": {"method": "r²SCAN", "program": "our DFT code", "energy_above_hull_meV_per_atom": 0, "magnetic_order_without_4f_moments": "none"}, "notes_on_the_results": {"on_the_method": {"known_error": "We have no test on bands as narrow as its holes', whose masses depend strongly on the functional, and whose real carriers often hop as small polarons."}}, "run_times": {"this_property": ["Our DFT code, r²SCAN single point with band energies, 6 runs (30 atoms, 30 k-points): from 11 s (bands at 57 k-points) to 33 s (bands at 268 k-points) on 16 vCPUs (AMD EPYC), summing to 2.4 min.", "BoltzTraP2, band interpolation and Boltzmann transport (30 atoms, 10 bands, 683 irreducible k-points): 34 s on 4 vCPUs (AMD EPYC).", "Together these used 41 vCPU-minutes."]}}